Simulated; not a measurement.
{"formula": "SrCaGe2N4", "space_group": "I-4", "property": "infrared spectrum", "method": {"name": "r²SCAN, from the harmonic vibrations at Γ and the Born charges", "program": "dft", "known_error": "In our tests of r²SCAN on 200 measured infrared and Raman lines of 41 crystals, half of the frequencies were within 1.6% and nine in ten within 7%, soft ones worst, but no intensity was compared with a measurement."}, "notes": ["By symmetry, the optical modes are 3A, seen in Raman spectra alone; and 6B + 6E, seen in both Raman and infrared spectra.", "Only a few kinds of bond are examined in naming a mode's motion, so it may also stretch others.", "The lines are at their harmonic, transverse frequencies. Stability away from Γ wasn't calculated. Intensities are areas, averaged over directions and for a mole of the formula as it's written. A relative one has the largest as 100, and is null where symmetry forbids the line. Brackets give the direction of the field that is absorbed. Only the main shares of the kinetic energy are given.", "The remaining notes are on the crystal's structure and ground state.", "The gap in r²SCAN is typically 20 to 30% too narrow, by our tests."], "values": {"infrared_active_lines": 12, "strongest_line_cm-1": 537, "its_intensity_km_per_mol": 3795, "total_intensity_km_per_mol": 8069, "highest_polar_longitudinal_frequency_cm-1": 809, "lines": [{"frequency_cm-1": 137, "symmetry": "B (∥ c)", "relative_intensity": 9, "raman_active": true, "kinetic_energy": "Sr 37%, Ge 24%, Ca 24%"}, {"frequency_cm-1": 158, "symmetry": "B (∥ c)", "relative_intensity": 1, "raman_active": true, "kinetic_energy": "Ca 63%, Sr 36%"}, {"frequency_cm-1": 185, "symmetry": "E (⊥ c)", "relative_intensity": 5, "raman_active": true, "kinetic_energy": "Sr 61%, Ge 24%"}, {"frequency_cm-1": 227, "symmetry": "E (⊥ c)", "relative_intensity": 8, "raman_active": true, "kinetic_energy": "Ca 79%"}, {"frequency_cm-1": 266, "symmetry": "E (⊥ c)", "relative_intensity": 2, "raman_active": true, "kinetic_energy": "N 76%"}, {"frequency_cm-1": 301, "symmetry": "E (⊥ c)", "relative_intensity": 8, "raman_active": true, "kinetic_energy": "Ge 83%"}, {"frequency_cm-1": 303, "symmetry": "B (∥ c)", "relative_intensity": 0, "raman_active": true, "kinetic_energy": "Ge 96%"}, {"frequency_cm-1": 324, "symmetry": "A", "relative_intensity": null, "raman_active": true, "kinetic_energy": "N 100%"}, {"frequency_cm-1": 354, "symmetry": "B (∥ c)", "relative_intensity": 26, "raman_active": true, "kinetic_energy": "N 72%, Ge 27%"}, {"frequency_cm-1": 513, "symmetry": "A", "relative_intensity": null, "raman_active": true, "kinetic_energy": "N 100%"}, {"frequency_cm-1": 537, "symmetry": "E (⊥ c)", "relative_intensity": 100, "raman_active": true, "kinetic_energy": "N 77%, Ge 22%", "motion": "stretches Ge–N"}, {"frequency_cm-1": 595, "symmetry": "B (∥ c)", "relative_intensity": 0, "raman_active": true, "kinetic_energy": "N 98%"}, {"frequency_cm-1": 697, "symmetry": "B (∥ c)", "relative_intensity": 20, "raman_active": true, "kinetic_energy": "N 94%", "motion": "stretches Ge–N"}, {"frequency_cm-1": 742, "symmetry": "E (⊥ c)", "relative_intensity": 32, "raman_active": true, "kinetic_energy": "N 94%", "motion": "stretches Ge–N"}, {"frequency_cm-1": 781, "symmetry": "A", "relative_intensity": null, "raman_active": true, "kinetic_energy": "N 100%", "motion": "stretches Ge–N"}]}, "structure": {"cell": {"a": 5.532, "c": 7.189}, "sites": [["Sr", "2a", 0, 0, 0], ["Ca", "2c", 0, 0.5, 0.25], ["Ge", "2b", 0, 0, 0.5], ["Ge", "2d", 0, 0.5, 0.75], ["N", "8g", 0.1602, 0.2419, 0.6326]], "relaxed_in": "r²SCAN", "starting_structure": "a calculated one from the Open Quantum Materials Database"}, "ground_state": {"method": "r²SCAN", "program": "dft", "energy_above_hull_meV_per_atom": 27, "magnetic_order": "none"}, "notes_on_the_results": {"notes": ["The Born charges, as means over directions and each element's atoms, are 2.34 for Sr, 2.48 for Ca, 3.13 for Ge and −2.77 for N. A line's dipole needn't follow from the mean Born charges, since their principal values run from −3.44 to −2.23 for N."]}, "run_times": {"this_property": ["r²SCAN DFPT Γ-point phonons, permittivity and Born charges with their ground state (8 atoms, 96 k-points, further k-points of its own for the field's response): 10 s on 16 vCPUs (AMD EPYC)."]}}